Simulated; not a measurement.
{"formula": "C16H12I2N4", "space_group": "P2_1/c", "property": "band gap", "method": {"name": "HSE06, without phonons or spin–orbit coupling, but for the values that name the coupling", "program": "dft", "known_error": ""}, "notes": ["HSE06's band edges were sought on its k-mesh, at points where the ground state's bands lie at or near their edges, and where its own levels pointed to a narrower gap. So a place that symmetry doesn't fix is usually taken from those bands, and is only rough.", "The change that spin–orbit coupling makes to the gap is from HSE06 made self-consistent with it.", "Coordinates of k are in the reciprocal axes of the conventional cell."], "structure": {"cell": {"a": 10.03, "b": 9.406, "c": 8.608, "beta": 103.38}, "sites": [["C", "4e", 0.0084, 0.1143, 0.1043], ["C", "4e", 0.0693, 0.0045, 0.8781], ["C", "4e", 0.0778, 0.1192, 0.982], ["C", "4e", 0.2615, 0.5955, 0.8163], ["C", "4e", 0.3162, 0.6184, 0.6846], ["C", "4e", 0.3814, 0.1122, 0.3782], ["C", "4e", 0.4083, 0.519, 0.6503], ["C", "4e", 0.4412, 0.0998, 0.2491], ["H", "4e", 0.0173, 0.2032, 0.1862], ["H", "4e", 0.1383, 0.2125, 0.9699], ["H", "4e", 0.1891, 0.6707, 0.8464], ["H", "4e", 0.2884, 0.7111, 0.6094], ["H", "4e", 0.4062, 0.2023, 0.4588], ["H", "4e", 0.5132, 0.178, 0.2262], ["N", "4e", 0.2935, 0.0168, 0.4125], ["N", "4e", 0.465, 0.5497, 0.5187], ["I", "4e", 0.173, 0.0113, 0.6912]], "relaxed_in": "r²SCAN+rVV10", "starting_structure": "a measured one from the Crystallography Open Database"}, "values": {"band_gap_eV": 2.21, "gap_type": "indirect, but nearly direct", "valence_top_at": "near k = (0.39, 0, −0.5)", "conduction_bottom_at": "near k = (0.07, 0, −0.19)", "least_direct_gap_eV": 2.23, "least_direct_gap_at": "near k = (0.38, 0, −0.47)", "band_gap_with_spin_orbit_eV": 2.16, "least_direct_gap_with_spin_orbit_eV": 2.18}, "ground_state": {"method": "r²SCAN+rVV10", "program": "dft", "energy_above_hull_meV_per_atom": 347, "band_gap_eV": 1.47, "band_gap_with_spin_orbit_eV": 1.42, "magnetic_order": "none"}, "notes_on_the_results": {"notes": ["At their nearest, the two edges' k-points lie 0.27 Å⁻¹ apart.", "The remaining notes are on the crystal's structure and ground state.", "Its volume ends 9% smaller than in the measured structure from which it began. The calculation leaves out thermal and zero-point expansion."]}, "run_times": {"this_property": ["HSE06 single point with band energies (68 atoms, 18 k-points, bands at 9 k-points): 41 s on 32 vCPUs (Intel Xeon).", "HSE06 single point with band energies (68 atoms, 6 k-points, bands at 3 k-points): 35 s on 16 vCPUs (Intel Xeon).", "HSE06+SOC single point with band energies (68 atoms, 6 k-points, bands at 3 k-points): 2.5 min on 32 vCPUs (Intel Xeon).", "Together these used 1.8 vCPU-hours."]}}